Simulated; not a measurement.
{"formula": "Fe2MnAl", "space_group": "I4mm", "property": "surface energy and work function", "of": {"face": "(1 0 1)", "terminations": ["Mn, with Fe at 0.83 Å beneath it as cut", "Fe, with Al at 0.82 Å beneath it as cut"]}, "method": {"name": "r²SCAN on a slab", "program": "dft", "known_error": "In our r²SCAN tests on four faces of Fe and Ni, work functions were 0.25 to 1.0 eV too low, and Fe's mean surface energy matched measurement; other magnets' are untested."}, "notes": ["The slab was started in the crystal's magnetic order, and no other was tried at the face.", "The surface stress is rough: in our test on one face of a metal, it went from 0.8 to 1.9 N/m with the mesh and the thickness.", "The moments are sizes, for each element's outermost atoms, however deep those lie. Each is within a sphere whose radius is about 0.4 of its atom's shortest bond, so a change in that bond at the face changes the value by that alone.", "The cut breaks 25.9 Fe–Mn (2.63 to 2.66 Å), 13.0 Fe–Al (2.64 to 2.65 Å), 13.0 Fe–Fe (2.56 Å) and 13.0 Mn–Al (2.56 Å) bonds per nm², for the two new faces together.", "The slab's two sides differ, so its energy and stress are their means, and any pair of numbers is in the order of the terminations.", "The slab is bare and stoichiometric. A learned potential (PET-OMat) chose its cut and starting positions, from which r²SCAN relaxed it, with its middle held. A reconstruction may have been missed, and no other thickness was tried.", "The remaining notes are on the crystal's structure and ground state.", "r²SCAN puts the magnetic metals Cr, Fe and Co too low in energy beside many of their compounds, so one that has been made can seem unstable, most of all where that element is among its competing phases.", "A non-collinear magnetic order, of which none was calculated, may be lower.", "r²SCAN can give a metal moments that are too large, or that the real one lacks, and can choose the wrong order."], "caution": "The crystal's structure or ground state is in some doubt; see the notes after the results.", "structure": {"cell": {"a": 3.622, "c": 7.716}, "sites": [["Fe", "4b", 0, 0.5, 0], ["Mn", "2a", 0, 0, 0.2472], ["Al", "2a", 0, 0, 0.7484]], "relaxed_in": "r²SCAN", "starting_structure": "a calculated one from the Materials Project", "slab": {"atoms": 32, "thickness_A": 13.1, "surface_cell": {"a": 3.62, "b": 8.52, "gamma": 90.0}}}, "values": {"mean_surface_energy_J_per_m2": 2.18, "work_function_eV": [3.66, 3.83], "mean_tensile_surface_stress_averaged_over_directions_N_per_m": 1.7, "outer_atoms_move_out_from_slab_middle_A": [{"Mn": 0.17}, {"Fe": -0.15}], "moment_within_spheres_of_topmost_atoms_μB": [{"Mn": 4.24, "Fe": 2.5}, {"Mn": 3.31, "Fe": 2.85}], "their_moment_within_spheres_in_the_crystal_μB": [{"Mn": 3.38, "Fe": 2.53}, {"Mn": 3.38, "Fe": 2.53}]}, "ground_state": {"method": "r²SCAN", "program": "dft", "energy_above_hull_meV_per_atom": 80, "magnetic_order": "antiferromagnetic"}, "notes_on_the_results": {"notes": ["Another cut of this face gives 2.14 J/m².", "Another cut of this face gives 2.2 J/m², as the mean of its two sides.", "Another cut of this face gives 2.14 J/m², as the mean of its two sides.", "The remaining notes are on the crystal's structure and ground state.", "The crystal's structure is within 0.1 Å of space group I4/mmm.", "The crystal's relaxation began in space group Fm-3m with 4 atoms in the primitive cell, and didn't keep that symmetry.", "Another structure of this formula, one from the Materials Project in space group F-43m, lies 71 meV per atom below the crystal."]}, "run_times": {"this_property": ["The learned potential PET-OMat, first guess at the structure, which DFT may not use (8 atoms): 7 s on 4 vCPUs (AMD EPYC).", "The learned potential PET-OMat, screening and relaxations of candidate slabs, 3 runs (at most 96 atoms): from 28 s (1 face) to 3.1 min (13 faces) on 16 vCPUs, summing to 4.5 min.", "r²SCAN relaxation in a fixed cell, 7 runs (spin-polarised, cell with vacuum): from 2.2 min (16 atoms, 100 k-points, 4 steps) to 4.1 h (64 atoms, 30 k-points, 11 steps) on 16 vCPUs, summing to 4.8 h.", "r²SCAN single point, 10 runs (spin-polarised): from 71 s (8 atoms, 2,025 k-points) to 17 min (32 atoms, 105 k-points, cell with vacuum) on 16 vCPUs, summing to 58 min.", "r²SCAN single point (64 atoms, 60 k-points, spin-polarised, cell with vacuum): 20 min on 32 vCPUs (AMD EPYC).", "Together these used 104 vCPU-hours.", "These runs were for 7 cuts of its faces together."]}}